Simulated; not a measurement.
{"formula": "Tl2Hg3Se4", "space_group": "C2/c", "property": "relaxed structure and ground state", "method": {"name": "r²SCAN+D3", "program": "dft", "in_general": "The crystal is relaxed with density functional theory in a plane-wave PAW code, using r²SCAN+D3, with spin. That is r²SCAN, a meta-GGA functional, with the D3(BJ) correction for dispersion forces. DFT starts from a learned potential's guess (PET-MAD or PET-OMat) where that lies near the starting structure, and from the starting structure too where the guess goes far. A few collinear magnetic orders are tried wherever a moment survives, and the relaxation keeps the starting symmetry unless such an order lowers it. All this is at 0 K, for perfectly ordered crystals, without zero-point energy, spin–orbit coupling or a Hubbard U. D3 adds an attraction between pairs of atoms, whose strength goes by their elements and their numbers of neighbours. It is used with Becke–Johnson damping and without its three-body term. D4 has one, but its pair terms differ too, since they depend on charges and have other fitted numbers. In the binding between layers, chains or molecules, that difference outweighed the triples in about half of 38 crystals that we compared. For some elements the pairs' strength can change abruptly with the number of neighbours, which put steps of up to 75 meV per atom in the energies of their measured crystals as we scaled the cells. Such steps turned up with Cr, Mn, Fe, Co, Ni, Ge, Mo, Tc, Ru, Pd, In, Sn, W, Re, Tl and Pb, though seldom with some of them.", "caveats": ["Spin–orbit coupling, which is left out, may narrow this gap. In our tests on 202 insulators with thallium, pooled over methods from PBE and r²SCAN to hybrids and G₀W₀, it took 0.15 eV off the gap in the median, and up to 1.0."]}, "notes": ["The dispersion term of r²SCAN+D3 can change abruptly with an atom's number of neighbours. As we scaled measured crystals' cells, this put steps of up to 6 meV per atom in the energies of some with Tl. We didn't check this crystal or its elements' references for such a step. One could make its cell and energy wrong."], "values": {"volume_Å3_per_atom": 28.01, "density_g_per_cm3": 8.74, "formation_energy_eV_per_atom": -0.341, "band_gap_eV": 1.4, "least_direct_gap_eV": 1.49, "magnetic_order": "none"}, "structure": {"cell": {"a": 12.062, "b": 6.965, "c": 13.364, "beta": 116.1}, "sites": [["Tl", "8f", 0.1685, 0.0859, 0.0486], ["Hg", "4e", 0, 0.1335, 0.25], ["Hg", "8f", 0.0568, 0.3808, 0.6522], ["Se", "8f", 0.0974, 0.358, 0.4317], ["Se", "8f", 0.1828, 0.1034, 0.7607]], "relaxed_in": "r²SCAN+D3", "starting_structure": "a measured one from the Crystallography Open Database", "before_relaxation": {"space_group": "C2/c", "cell": {"a": 11.977, "b": 6.926, "c": 13.203, "beta": 116.36}, "sites": [["Tl", "8f", 0.1648, 0.0865, 0.0456], ["Hg", "4e", 0, 0.1338, 0.25], ["Hg", "8f", 0.0625, 0.3835, 0.6529], ["Se", "8f", 0.0972, 0.3621, 0.4309], ["Se", "8f", 0.1828, 0.1018, 0.7631]]}}, "measured": ["Measured at an unlisted temperature: a = 11.977 Å, b = 6.926 Å, c = 13.203 Å and β = 116.36° (Johnsen et al., Chemistry of Materials, 2011; COD 4000818). The relaxed volume is 2.7% larger. In the measured cell, the relaxed fractional coordinates put every atom within 0.07 Å of its measured place."], "notes_on_the_results": {"notes": ["Relaxed Tl₂Hg₃Se₄: space group C2/c, 18 atoms in the primitive cell, 28.01 Å³ per atom, 8.74 g/cm³", "Neighbours: Tl has 4 Se at 3.06 to 3.40 Å, 1 Hg at 3.52 Å and 1 Tl at 3.61 Å [TlSe₄, all to one side, with angles of 67 to 156°; 2 more Se at 3.83 to 3.93 Å]. Hg1 has 4 Se (2 at 2.69 and 2 at 2.71 Å) [HgSe₄ tetrahedron, angles 105 to 115°]. Hg2 has 4 Se (2 at 2.49, 1 at 3.20 and 1 at 3.23 Å, the nearest two 167° apart), 1 Hg at 3.44 Å and 1 Tl at 3.52 Å [HgSe₄, with angles of 81 to 167°]. Se1 has 3 Hg (1 at 2.49, 1 at 2.69 and 1 at 3.20 Å, the nearest two 94° apart) and 2 Tl at 3.15 and 3.40 Å. Se2 has 3 Hg (1 at 2.49, 1 at 2.71 and 1 at 3.23 Å, the nearest two 100° apart) and 2 Tl at 3.06 and 3.22 Å.", "Formation energy: −0.341 eV per atom, from hcp Tl (space group P6_3/mmc), solid Hg (space group R-3m) and trigonal Se (space group P3_121).", "Magnetism: no moments survive from a start with parallel spins.", "Band gap (r²SCAN+D3): 1.40 eV, indirect, from a point near k = (0.74, 0.39, −0.22) to Γ. The least direct gap is 1.49 eV, at Γ. Spin–orbit coupling, which is left out, may narrow this gap. In our tests on 202 insulators with thallium, pooled over methods from PBE and r²SCAN to hybrids and G₀W₀, it took 0.15 eV off the gap in the median, and up to 1.0. Here k is in the reciprocal axes of the conventional cell."]}, "run_times": {"this_calculation": ["r²SCAN+D3 single point (18 atoms, 25 k-points, spin-polarised): 24 s on 4 vCPUs (AMD EPYC).", "r²SCAN+D3 relaxation, 2 runs (18 atoms): 19 s (81 k-points, 2 steps) and 32 s (25 k-points, 11 steps) on 16 vCPUs.", "r²SCAN+D3 single point with band energies, 2 runs (18 atoms, 24 k-points): 12 s (bands at 27 k-points) and 19 s (bands at 55 k-points) on 16 vCPUs (AMD EPYC).", "r²SCAN+D3 single point with band energies (18 atoms, 24 k-points, bands at 15 k-points): 19 s on 4 vCPUs (AMD EPYC).", "s-dftd3, D3 dispersion energies at several volumes (18 atoms): 1 s on 4 vCPUs (AMD EPYC).", "Together these used 25 vCPU-minutes."]}}